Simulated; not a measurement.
{"formula": "BaSnV2O8", "space_group": "P-3", "property": "Bader charges", "method": {"name": "r²SCAN, with Bader's analysis of the density", "program": "our DFT code", "known_error": "In our tests on over 100 crystals, our DFT code's and VASP's mean charges of an element differed by 0.01 e in the median, and by about 0.3 e at most, in perchlorates, where our DFT code's match a calculation with all the electrons."}, "notes": ["Sites are numbered by element in the order of the structure's list, and are given only where an element's atoms differ by 0.05 e or more.", "A Bader charge is not an oxidation state: in a salt it's usually smaller, and in an alloy it also counts how the atoms share the space.", "Our own script averages the atoms' charges, and gives any maximum of the density on a bond between two like atoms of a non-metal or metalloid to those atoms.", "The values leave out spin–orbit coupling.", "The remaining notes are on the crystal's structure and ground state.", "In our tests on thirteen oxides of pentavalent V, the gap in r²SCAN was from 13% narrower than the measured one to 30% wider, and more often wider."], "structure": {"cell": {"a": 5.385, "c": 7.417}, "sites": [["Ba", "1a", 0, 0, 0], ["Sn", "1b", 0, 0, 0.5], ["V", "2d", "1/3", "2/3", 0.261], ["O", "2d", "1/3", "2/3", 0.0391], ["O", "6g", 0.0779, 0.3257, 0.3277]], "relaxed_in": "r²SCAN", "starting_structure": "a calculated one from the Alexandria database"}, "values": {"mean_charges_e": {"Ba": 1.69, "Sn": 2.68, "V": 2.27, "O": -1.11}, "charges_of_unlike_sites_e": {"O1": -0.99, "O2": -1.16}, "mean_basin_volumes_Å3": {"Ba": 24.7, "Sn": 9.7, "V": 7.7, "O": 16.9}}, "ground_state": {"method": "r²SCAN", "program": "our DFT code", "energy_above_hull_meV_per_atom": 9, "magnetic_order": "none"}, "notes_on_the_results": {"notes": ["The remaining notes are on the crystal's structure and ground state.", "The crystal lies 9 meV per atom above another structure of this formula, one from our own calculations in space group C2/m."]}, "run_times": {"this_property": ["Our DFT code, r²SCAN single point with Bader charges (12 atoms, 192 k-points): 14 s on 4 vCPUs (AMD EPYC)."]}}